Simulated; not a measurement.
{"formula": "RbNa2Pa2O7", "space_group": "I4/mmm", "property": "magnetic ground state among collinear orders", "method": {"name": "r²SCAN", "program": "dft", "known_error": "On oxides and halides that come out as metals without a U in our tests, it told rightly whether a magnet has a net moment or is an antiferromagnet in 25 of 44, and gave moments to 32 of 38 that have no magnetic order. Its competing phases and elements may have used any of our builds. Put on one zero, their energies agreed within 0.13 meV per atom in nine of ten, but about one magnetic run in fifty ended in another state."}, "notes": ["The moments are spins alone, and a site's is that within a sphere whose radius is about 0.4 of its atom's shortest bond.", "A label such as O1 counts that element's sites, in the structure's order.", "The values with spin–orbit coupling rest on a further run, with no atom moved and the spins started along c. All the others leave it out.", "Few compounds of Pa have been made, so a missing competing phase is likelier than usual.", "Without a U, r²SCAN can turn an insulating oxide or halide with moments into a metal.", "r²SCAN can give a metal moments that are too large, or that the real one lacks, and can choose the wrong order."], "caution": "Some of these results are doubtful; see the notes after them.", "values": {"magnetic_order": "ferromagnetic", "kind_of_order_is_decided_in_this_method": false, "net_moment_μB_per_formula_unit": 0.78, "magnetisation_T": 0.047, "site_moments_μB": {"Pa": 0.04, "O1": 0.13, "O2": 0.13, "O3": 0.06}, "spin_polarisation_at_fermi_level_percent": -49, "with_spin_orbit": {"net_spin_moment_μB_per_formula_unit": 0.0}, "without_it_on_the_same_k_points": {"net_spin_moment_μB_per_formula_unit": 0.74}, "list_of_orders": [{"order": "parallel spins", "energy_meV_per_magnetic_atom": 0}, {"order": "no moments", "energy_meV_per_magnetic_atom": 2.7}]}, "structure": {"cell": {"a": 4.391, "c": 19.788}, "sites": [["Rb", "2a", 0, 0, 0], ["Na", "4d", 0, 0.5, 0.25], ["Pa", "4e", 0, 0, 0.3894], ["O", "2b", 0, 0, 0.5], ["O", "4e", 0, 0, 0.2868], ["O", "8g", 0, 0.5, 0.1102]], "relaxed_in": "r²SCAN", "starting_structure": "a calculated one from the Alexandria database"}, "ground_state": {"method": "r²SCAN", "program": "dft", "energy_above_hull_meV_per_atom": 94}, "notes_on_the_results": {"notes": ["By their coarse meshes of k-points, the list's energies can be several meV off.", "The polarisation is averaged over about 0.1 eV, and is negative since it favours the minority spin.", "The magnetic order is undecided, since no order with opposed spins was tried. The values are for parallel spins.", "This is the lowest state found from two collinear starts. The list's distances and energies, per magnetic atom, are from rougher runs with fewer k-points, on the structure relaxed from parallel spins. With the two compared states relaxed and with the full k-points, the best other state lies 2.5 meV per magnetic atom higher. The atoms that count as magnetic here are 3/7 of the O.", "The ground state's Fermi level lies about 0.4 eV below a gap of about 3.3 eV, with 1 hole between them for every 12 atoms. It isn't a half-metal: the majority spin has a gap of 3.56 eV, but the Fermi level lies 0.16 eV below it.", "Its states at the Fermi level have no value with spin–orbit coupling, since the ground state and the further runs with it and without it don't all have the same net moment, which may or may not be the coupling's doing.", "The moments vanish in a run with spin–orbit coupling, so the magnetic order that is given may exist only without it."]}}